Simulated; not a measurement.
{"formula": "C15H18N2O2S", "space_group": "P-1", "property": "doping limits", "method": {"name": "r²SCAN+rVV10 supercells of the charged native defects, at one k-point, corrected for their size, and set against HSE06's band edges", "program": "VASP 6.6.1, with our DFT code for the band edges and the permittivity, and pydefect 0.10.1 for the correction", "known_error": "Where two crystals' limits differed by 0.75 eV or more, the one with the lower value had reached the higher measured carrier density in 26 of 26 p-type pairs, mostly against three oxides, and 36 of 47 n-type ones, and in wide gaps the limits can be too hopeful by 0.7 eV or more."}, "notes": ["A limit is the Fermi level at which the first of these native defects costs nothing, and says nothing of whether a dopant dissolves or is shallow.", "The remaining notes are on the crystal's structure and ground state.", "In a crystal of molecules, the gap in r²SCAN+rVV10 was typically 35 to 45% narrower than by G₀W₀ in our tests."], "caution": "Some of these results are doubtful; see the notes after them.", "values": {"host_band_gap_eV": 3.95, "p_type_limit_above_valence_band_eV": 1.41, "n_type_limit_below_conduction_band_eV": 0.96, "growth_for_these_limits": "the one that needs the least gas"}, "structure": {"cell": {"a": 7.909, "b": 7.891, "c": 11.789, "alpha": 86.65, "beta": 80.67, "gamma": 66.58}, "sites": [["C", "2i", 0.0457, 0.2266, 0.0033], ["C", "2i", 0.0592, 0.3771, 0.8206], ["C", "2i", 0.1328, 0.5776, 0.1768], ["C", "2i", 0.1504, 0.2792, 0.912], ["C", "2i", 0.1424, 0.7343, 0.9929], ["C", "2i", 0.1719, 0.9429, 0.3199], ["C", "2i", 0.2175, 0.1887, 0.5674], ["C", "2i", 0.2242, 0.9666, 0.4317], ["C", "2i", 0.2282, 0.6365, 0.084], ["C", "2i", 0.2451, 0.4647, 0.2663], ["C", "2i", 0.2509, 0.7889, 0.8921], ["C", "2i", 0.3229, 0.0396, 0.6331], ["C", "2i", 0.3234, 0.8221, 0.4966], ["C", "2i", 0.3517, 0.2295, 0.9217], ["C", "2i", 0.3714, 0.861, 0.5982], ["H", "2i", 0.0208, -0.0074, 0.3245], ["H", "2i", 0.1147, 0.152, 0.0742], ["H", "2i", 0.0883, 0.2473, 0.4234], ["H", "2i", 0.1723, 0.4987, 0.354], ["H", "2i", 0.1607, 0.907, 0.8477], ["H", "2i", 0.2368, 0.7983, 0.2948], ["H", "2i", 0.2174, 0.0242, 0.2531], ["H", "2i", 0.2797, 0.3178, 0.2527], ["H", "2i", 0.3172, 0.6748, 0.8302], ["H", "2i", 0.3642, 0.0694, 0.71], ["H", "2i", 0.3662, 0.682, 0.4672], ["H", "2i", 0.3754, 0.603, 0.0832], ["H", "2i", 0.3752, 0.4849, 0.2582], ["H", "2i", 0.3602, 0.8228, 0.9184], ["H", "2i", 0.3804, 0.1602, 1.0034], ["H", "2i", 0.3829, 0.3522, 0.9188], ["H", "2i", 0.4485, 0.1394, 0.8523], ["H", "2i", 0.4498, 0.7474, 0.6496], ["O", "2i", 0.0696, 0.653, 0.6915], ["O", "2i", 0.3694, 0.4019, 0.7136], ["N", "2i", 0.1531, 0.3699, 0.5864], ["N", "2i", 0.1719, 0.1418, 0.4698], ["S", "2i", 0.1762, 0.4552, 0.6992]], "relaxed_in": "r²SCAN+rVV10", "starting_structure": "a measured one from the Crystallography Open Database"}, "ground_state": {"method": "r²SCAN+rVV10", "program": "our DFT code", "energy_above_hull_meV_per_atom": 171, "magnetic_order": "none"}, "notes_on_the_results": {"notes": ["The limits are from vacancies of C, H, O, N and S; interstitial C, H, O, N and S; the antisites C on H, C on O, C on N, C on S, H on C, H on O, H on N, H on S, O on C, O on H, O on N, O on S, N on C, N on H, N on O, N on S, S on C, S on H, S on O and S on N. Of the sites of C and H, only three each were calculated. Net charges are in brackets, with any spin. The elements' usual charges are no guide here, so each is taken with its electrons paired at growing charges of both signs, up to one that is too great for it, and beyond 4 only as far as its ions' full charges lead. Unpaired electrons are tried where one of those states has a level for them. A listed state needn't be the defect's stable one anywhere in the gap, and at a high charge may include carriers that the host traps beside it. A defect that rebuilds its bonds in a way that wasn't calculated may cost less, which would make a limit too hopeful. The supercell has 152 atoms, and its images lie 8.7 Å apart. There, at one mean-value k-point, away from Γ, VASP relaxed 570 defect structures with PBEsol, and then, with r²SCAN+rVV10, each defect's best at each charge that it held. A relaxation stops, often at its first step in the second functional, once it is predicted to gain under 4 meV more in the first or 8 meV in the second, and that gain is counted. One that runs out of steps may have up to 50 meV left. The size correction (after Kumagai and Oba) uses a static permittivity of 3.2 to 3.7 by axis.", "Aligned by the mean electrostatic potential, HSE06's valence-band top lies 0.37 eV below r²SCAN+rVV10's, and its conduction-band bottom 0.41 eV above r²SCAN+rVV10's, whose gap is 3.17 eV with the supercell's settings. The chemical potentials are bounded by the crystal's competing phases, calculated in our DFT code with r²SCAN+rVV10 at 0 K, and by H₂, N₂ and O₂ at 1000 K and 1 bar, with free energies from CODATA and the NIST-JANAF tables. Any lower form of its own formula is ignored. These energies put the crystal 171 meV per atom above its competing phases of other formulas, so it is taken as level with them, which narrows the chemical potentials' range or fixes them. No growth is in equilibrium with so unstable a crystal. Its own atoms' chemical potentials are on average 0.17 eV higher than those that are used, and one element's may be many times that, which could shift a limit either way.", "p-type limit: 1.41 eV, counted from the valence-band top into the gap. With the Fermi level there, interstitial H (+) costs nothing. This is with chemical potentials, counted from the elements at 0 K, of 0.00 eV for C, −0.32 eV for H, −2.56 eV for O, −0.74 eV for N and −0.09 eV for S, in equilibrium with elemental C, solid CH₄ from the Materials Project, solid H₂O from the Materials Project, solid (NH₄)₂S from OQMD and solid (NH₄)₂S₅ from the Materials Project. By these energies the crystal can't form from H₂, N₂ and O₂ at 1000 K and 1 bar (−0.71 eV for H, −1.03 eV for N and −1.10 eV for O), so the growth that needs the least of those gases is taken, whether or not it is the best. For p-type doping it is usually the worst. The limit depends on how stable solid (NH₄)₂S really is, for which only a predicted structure was used.", "In that growth, with the Fermi level at the valence-band top, the formation energies, in the order in which the donors would pin it, are −1.41 eV for interstitial H (+), −0.97 eV for S on N (+), −0.93 eV for O on N (+), −0.83 eV for the N vacancy (+), −0.73 eV for H on N (+, spin 1/2), −0.47 eV for N on C (+), −0.34 eV for H on O (+), −0.26 eV for the O vacancy (+, spin 1/2), 0.43 eV for the H vacancy (+), 1.00 eV for S on C (2+), 1.42 eV for O on C (2+), 0.78 eV for S on C (+, spin 1/2), 0.84 eV for S on O (+, spin 1/2), 0.89 eV for S on H (+), 0.93 eV for O on C (+, spin 1/2), 2.40 eV for interstitial S (2+), 1.47 eV for H on C (+), 1.52 eV for C on N (+), 1.63 eV for O on H (+), 3.81 eV for the S vacancy (2+), 4.07 eV for interstitial C (2+), 2.30 eV for C on H (+), 2.34 eV for the S vacancy (+, spin 1/2), 4.83 eV for interstitial O (2+), 2.50 eV for interstitial N (+), 5.05 eV for C on O (2+), 2.84 eV for N on O (+), 2.94 eV for interstitial C (+, spin 1/2), 4.01 eV for C on O (+, spin 1/2) and 6.40 eV for N on S (+). Where a defect costs more at a greater charge, by these energies it never takes that charge with the Fermi level in the gap. For the C vacancy (2+), a lower form of interstitial C (2+), interstitial O (+), a lower form of interstitial N (+), interstitial S (+), a lower form of C on H (+), a lower form of C on O (2+), a lower form of H on C (+), H on C (3+), H on N (2+), H on S (+), a lower form of O on C (2+), a lower form of O on H (+), O on S (+), a lower form of N on C (+), N on H (2+), a lower form of N on S (+), a lower form of S on C (2+) and a lower form of S on H (+) there is only a rough estimate from PBEsol, by which each would pin the Fermi level later. Interstitial H (+) has 1 N at 1.03 Å.", "n-type limit: 0.96 eV, counted from the conduction-band bottom into the gap. With the Fermi level there, C on N (−) costs nothing. This is in the same growth. The limit depends on how stable solid (NH₄)₂S really is, for which only a predicted structure was used.", "In that growth, with the Fermi level at the conduction-band bottom, the formation energies, in the order in which the acceptors would pin it, are −0.96 eV for C on N (−), −0.37 eV for S on N (−), −0.10 eV for S on H (−), 0.16 eV for C on S (2−), 0.27 eV for O on H (−), 0.46 eV for the H vacancy (−), 0.47 eV for N on O (−), 0.56 eV for H on N (−, spin 1/2), 1.31 eV for H on N (2−), 0.79 eV for N on C (−), 0.82 eV for C on S (−, spin 1/2), 1.71 eV for S on C (2−), 1.20 eV for H on O (−), 2.64 eV for interstitial C (2−), 3.43 eV for C on O (2−), 1.75 eV for interstitial H (−), 2.03 eV for interstitial N (−), 2.07 eV for the N vacancy (−), 2.08 eV for interstitial C (−, spin 1/2), 4.74 eV for N on H (2−), 2.94 eV for O on N (−), 3.30 eV for C on O (−, spin 1/2), 3.45 eV for N on H (−, spin 1/2) and 4.29 eV for C on H (−, spin 1). Where a defect costs more at a greater charge, by these energies it never takes that charge with the Fermi level in the gap. For the C vacancy (2−), a lower form of the N vacancy (−), the S vacancy (2−), a lower form of interstitial H (−), interstitial S (2−), a lower form of C on H (−, spin 1), C on H (3−), C on H (2−), a lower form of C on O (2−), H on C (−), a lower form of H on O (−), H on S (−), H on S (3−), O on C (2−), a lower form of O on N (−), O on S (2−), O on S (4−), a lower form of N on H (2−), N on S (−), a lower form of S on C (2−) and S on C (−) there is only a rough estimate from PBEsol, by which each would pin the Fermi level later. C on N (−) has 1 H at 1.08 Å, where N had 1 H at 1.03 Å.", "HSE06 often falls short in a gap this wide. DD-RSH-CAM, a hybrid whose exact exchange follows the crystal's screening in r²SCAN, puts the band edges 5.7 eV apart, by our DFT code and without spin–orbit coupling. In oxides that is often 0.5 eV or more too wide. With its edges in place of HSE06's, the same defects would give a p-type limit of 2.25 eV and an n-type limit of 1.83 eV. In our tests on four oxides and nitrides, published n-type limits lay within about 0.2 eV of DD-RSH-CAM's, and three p-type ones between the two hybrids'.", "The C vacancy (4+), the C vacancy (3+), the H vacancy (3+), the H vacancy (2+), the O vacancy (2+), the N vacancy (3+), the N vacancy (2+), the S vacancy (4+), interstitial C (4+), interstitial C (3+), interstitial H (3+), interstitial H (2+), interstitial O (4+), interstitial O (3+), interstitial N (3+), interstitial N (2+), interstitial S (4+), interstitial S (3+), C on H (3+), C on H (2+), C on O (4+), C on O (3+), C on N (3+), C on N (2+), C on S (2+), C on S (+), H on C (5+), H on C (4+), H on O (3+), H on O (2+), H on N (4+), H on N (3+), H on S (3+), H on S (2+), O on C (4+), O on C (3+), O on H (3+), O on H (2+), O on N (3+), O on N (2+), O on S (2+), N on C (3+), N on C (2+), N on H (4+), N on H (3+), N on O (3+), N on O (2+), N on S (3+), N on S (2+), S on C (4+), S on C (3+), S on H (3+), S on H (2+), S on O (2+), S on N (3+) and S on N (2+) are left out, since each doesn't hold that charge here, and takes electrons from the valence band or from distant atoms. The C vacancy (4−), the C vacancy (3−), the H vacancy (3−), the H vacancy (2−), the O vacancy (2−), the O vacancy (−), the N vacancy (3−), the S vacancy (4−), interstitial C (4−), interstitial C (3−), interstitial H (3−), interstitial O (2−), interstitial N (3−), interstitial N (2−), interstitial S (4−), C on H (5−), C on O (4−), C on N (3−), C on N (2−), C on S (4−), H on C (3−), H on C (2−), H on O (3−), H on N (4−), H on S (5−), O on C (4−), O on H (3−), O on H (2−), O on N (3−), O on N (2−), O on S (6−), N on C (3−), N on C (2−), N on H (4−), N on O (3−), N on S (3−), S on C (4−), S on H (3−), S on H (2−), S on O (2−), S on O (−) and S on N (3−) are left out, since each doesn't hold that charge here, and gives electrons to the conduction band or to distant atoms. Whether a defect holds a charge was tested only in PBEsol or r²SCAN, so a state that is left out might be held with the Fermi level between r²SCAN's band edge and HSE06's. One of the runs for each of interstitial C (2+), H on N (2+), interstitial O (2−) and O on S (2−) gave no usable energy, so a cheaper form may have been missed. A hole or an electron in a wide orbital that is made of a band's own states is taken to move with that band's edge from r²SCAN to HSE06. The formation energies above include that change, which is 0.75 eV for the S vacancy (2+), 0.75 eV for C on O (2+) and 0.37 eV for S on O (+, spin 1/2)."]}, "run_times": {"this_property": ["Our DFT code, r²SCAN single point, 2 runs (76 atoms): 17 s (18 k-points) and 33 s (75 k-points) on 16 vCPUs (Intel Xeon).", "Our DFT code, r²SCAN single point with band energies, 3 runs (76 atoms): from 13 s (18 k-points, bands at 45 k-points) to 30 s (18 k-points, bands at 96 k-points) on 16 vCPUs, summing to 67 s.", "Our DFT code, HSE06 single point with band energies (76 atoms, 12 k-points, bands at 1 k-point): 4.8 min on 32 vCPUs (Intel Xeon).", "Our DFT code, r²SCAN DFPT Γ-point phonons, permittivity and Born charges with their ground state (76 atoms, 18 k-points, further k-points of its own for the field's response): 4.6 min on 16 vCPUs (AMD EPYC).", "pydefect, finite-size charge corrections, 622 runs: 2 to 6 s each on 4 vCPUs, summing to 29 min.", "Our DFT code, r²SCAN DFPT permittivity and Born charges with their ground state (76 atoms, 18 k-points, further k-points of its own for the field's response): 30 s on 16 vCPUs (AMD EPYC).", "Our DFT code, RPA@r²SCAN dielectric matrix at one q-point with its ground state (76 atoms, 1 k-point, 2,779 empty bands, 100 eV screening cutoff): 4.4 min on 16 vCPUs (Intel Xeon).", "Our DFT code, DD-RSH-CAM single point (76 atoms, 12 k-points): 3.2 min on 32 vCPUs (AMD EPYC).", "Our DFT code, DD-RSH-CAM's screened stand-in single point with band energies (76 atoms, 12 k-points, bands at 1 k-point): 6.5 min on 32 vCPUs (Intel Xeon).", "Its runs, timed or not, include those on the perfect crystal, and any on an element, but not those behind its hull of competing phases."]}}